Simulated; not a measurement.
{"formula": "Ba2SrV2O8", "space_group": "R-3m", "property": "band gap under pressure", "method": {"name": "r²SCAN, from cells of slightly less and more volume with the shape and atoms relaxed, at 0 K", "program": "dft", "known_error": "In our tests of r²SCAN on nine mostly stiff crystals without moments, the gap's dE/d ln V was on average 1.0 eV from the measured one and its dE/dP 7 meV per GPa, though a soft crystal's error per GPa can be many times that."}, "notes": ["The remaining notes are on the crystal's structure and ground state.", "In our tests on thirteen oxides of pentavalent V, the gap in r²SCAN was from 13% narrower than the measured one to 30% wider, and more often wider."], "caution": "The crystal's structure or ground state is in some doubt; see the notes after the results.", "values": {"gap_slope_with_pressure_meV_per_GPa": 17.1, "gap_slope_with_log_volume_eV": -1.37, "least_direct_gap_slope_with_log_volume_eV": -1.5, "hydrostatic_bulk_modulus_GPa": 79.8}, "structure": {"cell": {"a": 5.742, "c": 21.05}, "sites": [["Ba", "6c", 0, 0, 0.2033], ["Sr", "3a", 0, 0, 0], ["V", "6c", 0, 0, 0.4037], ["O", "6c", 0, 0, 0.3237], ["O", "18h", 0.163, 0.837, 0.5694]], "relaxed_in": "r²SCAN", "starting_structure": "a calculated one from the Open Quantum Materials Database"}, "ground_state": {"method": "r²SCAN", "program": "dft", "energy_above_hull_meV_per_atom": 16, "band_gap_eV": 4.18, "magnetic_order": "none"}, "notes_on_the_results": {"notes": ["With 2% less and more volume (steps of 0.02 in ln V), and the shape and atoms relaxed, the pressure changes by +1.67 and −1.52 GPa, which is a bulk modulus of 79.8 GPa. Each 1% of volume changes a by 0.41% and c by 0.18%.", "The r²SCAN gap changes by +28 meV when squeezed and by −27 meV when stretched, so dE/d ln V is −1.37 eV and dE/dP is 17.1 meV per GPa.", "The least direct gap changes by +30 meV when squeezed and by −30 meV when stretched, so its dE/d ln V is −1.50 eV and its dE/dP is 18.8 meV per GPa.", "The remaining notes are on the crystal's structure and ground state.", "Another structure of this formula, one from the Materials Project in space group R3m, lies 7 meV per atom below the crystal."]}, "run_times": {"this_property": ["r²SCAN relaxation in a fixed cell, 5 runs (13 atoms, 196 k-points): from 7 s (3 steps) to 14 s (5 steps) on 16 vCPUs, summing to 55 s.", "r²SCAN single point with band energies, 3 runs (13 atoms, 4×4×4 k-mesh, bands at 28 k-points): 9 to 10 s each on 4 vCPUs (Intel Xeon), summing to 28 s.", "Together these used 17 vCPU-minutes."]}}